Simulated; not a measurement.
{"material": "P2₁/c Pt₅Se₄(001) on Fm-3m Co₂MnSi(110)", "family": "joints between two conductors", "design": {"substrate": "Co2MnSi", "film": "Pt5Se4", "fit": 1}, "method": "One abrupt interface between two stoichiometric slabs in vacuum, at 0 K, with the film strained to the substrate. Indices are on the axes of each space group's standard setting. Each crystal was relaxed beforehand in r²SCAN+rVV10 in VASP. The learned potential PET-MAD ranked its faces and endings, and with D3 chose the arrangement, and but for magnetic metals and some other magnets set the film's thinning and inner displacements and each slab's far face, which DFT holds as they are. r²SCAN+rVV10 in our DFT code (PAW, 480 eV, dipole correction) relaxed up to 6 Å on each side of the interface, and the same atoms of each slab alone, for up to three pairs of endings. The values are those of the pair with the highest work of separation less the cost of its two cuts, which is the potential's less what the bare slabs gain in DFT.", "check_against_measurements": {"summary": "The works were compared with published values for 30 pairs. The 6 pairs of solid elements, whose values rest on estimated surface energies, were 0.27 J/m² off (root mean square), but the 24 of a metal on a carbide, nitride or boride, mostly measured as liquid drops and then raised by 28% (the median by which the solid metals' calculated surface energies exceed their liquids' measured surface tensions), were 1.3 J/m² too high on average, and their differences hardly beat predicting none (1.15 against 1.26 J/m²). The work functions of 41 faces, nearly all of elements, were 0.31 eV off, and 0.11 eV too low on average. Works between other compounds, and the distance, are unchecked. About a fifth of the library was added after this comparison: most of its magnets, ordered alloys and semimetals, every crystal of over 24 atoms, and those with Pr, Nd or a noble gas.", "properties": {"work of separation": {"bar": "missed, with an error in a change of 1.18 J/m², against a bar of 0.45 and 1.44 for predicting no change", "least_change_taken_as_resolved": "1.45 J/m²"}, "contact potential": {"bar": "missed, with an error in a change of 0.41 eV, against a bar of 0.30 and 0.82 for predicting no change", "least_change_taken_as_resolved": "0.45 eV"}}}, "warnings": ["Nothing tests how far the two crystals would react in time, or whether this interface could be grown. Other faces, endings or oxygen contents can give very different values."], "substrate": {"formula": "Co2MnSi", "space_group": "Fm-3m", "lattice_lengths_A": [5.573, 5.573, 5.573], "face": "(110)", "cells_in_the_ending": 1, "outer_planes_before_relaxing": "Co₂MnSi, Co₂MnSi at 2.0 Å", "on_the_relaxed_bare_face": "each element's outermost atom lies at a depth of 0.0 Å for Mn, 0.1 Å for Co and 0.2 Å for Si", "bare_work_function_eV": 4.79}, "film": {"formula": "Pt5Se4", "space_group": "P2_1/c", "lattice_lengths_A": [6.603, 4.636, 11.174], "face": "(001)", "cells_in_the_ending": 1, "outer_planes_before_relaxing": "Pt, Se₂ at 0.3 Å, Pt₃ at 1.9 Å", "on_the_relaxed_bare_face": "each element's outermost atom lies at a depth of 0.0 Å for Pt and 0.0 Å for Se", "note": "The lattice lengths are the unstrained crystal's, and the bare levels the strained film's.", "bare_work_function_eV": 5.45}, "fit": "2 cells of Pt₅Se₄(001) on 3 of Co₂MnSi(110), with [100] along [1-1-2], in 65.9 Å² and 126 atoms; the film is strained by +4.1% and +3.4% in the plane and −3.9% along its normal", "values": {"work_of_separation_J_per_m2": 2.0, "shortest_distance_across_A": 2.45, "contact_potential_eV": 0.66}, "standard_errors": {}, "definitions": {"work_of_separation_J_per_m2": "The energy to part the interface into two relaxed slabs, with the film still strained.", "shortest_distance_across_A": "The shortest distance between an atom of the substrate and one of the film.", "contact_potential_eV": "The film's work function less the substrate's, on the bare faces that join."}, "search": ["the learned potential PET-MAD, with D3's dispersion, relaxed 32 placings, and has a work of separation of 2.08 J/m² for this one", "Co₂MnSi ends, before relaxing and in one cell of its face, in Co₂MnSi, Co₂MnSi at 2.0 Å", "Pt₅Se₄ ends, before relaxing and in one cell of its face, in Pt, Se₂ at 0.3 Å, Pt₃ at 1.9 Å", "the potential has no spin, and was given Ni in place of Co", "in the search, ferromagnetic Co₂MnSi kept its bulk's structure throughout"], "other_endings": [], "bonding": "shortest distance across 2.45 Å (Se–Mn, the film's atom first); contacts within 1.17 times their covalent radii and 0.7 Å of both atoms' shortest: Se–Mn 6.1 per nm² at 2.45–2.77 Å, Pt–Si 3.0 per nm² at 2.46–2.47 Å, Pt–Mn 3.0 per nm² at 2.56–2.58 Å, Pt–Co 6.1 per nm² at 2.74–2.81 Å, Se–Co 1.5 per nm² at 2.84 Å", "structure": {"cell_A": [[3.941, 5.573, 0.0], [-7.881, 5.573, 0.0], [0.0, 0.0, 40.32]], "symbols": "Co Co Mn Si Co Co Mn Si Co Co Mn Si Co Co Mn Si Co Co Mn Si Co Co Mn Si Co Co Mn Si Co Co Mn Si Co Co Mn Si Co Co Mn Si Co Co Mn Si Co Co Mn Si Co Co Mn Si Co Co Mn Si Co Co Mn Si Co Co Mn Si Co Co Mn Si Co Co Mn Si Pt Se Se Pt Pt Pt Se Se Pt Pt Se Se Pt Pt Pt Se Se Pt Pt Se Se Pt Pt Pt Se Se Pt Pt Se Se Pt Pt Pt Se Se Pt Pt Se Se Pt Pt Pt Se Se Pt Pt Se Se Pt Pt Pt Se Se Pt", "substrate_atoms": 72, "positions_from_the_learned_potential_A": [[-3.94, 9.75, 7.28], [-3.94, 6.97, 7.28], [-1.97, 8.36, 7.28], [-1.97, 5.57, 7.28], [-1.97, 6.97, 9.25], [-1.97, 9.75, 9.25], [-3.94, 5.57, 9.25], [-3.94, 8.36, 9.25], [-3.94, 9.75, 11.22], [-3.94, 6.97, 11.22], [-1.97, 8.36, 11.22], [-1.97, 5.57, 11.22], [-1.97, 6.97, 13.19], [-1.97, 9.75, 13.19], [-3.94, 5.57, 13.19], [-3.94, 8.36, 13.19], [-3.94, 9.75, 15.16], [-3.94, 6.97, 15.16], [-1.97, 8.36, 15.16], [-1.97, 5.57, 15.16], [-1.97, 6.97, 17.13], [-1.97, 9.75, 17.13], [-3.94, 5.57, 17.13], [-3.94, 8.36, 17.13], [-0.0, 4.18, 7.28], [-0.0, 1.39, 7.28], [1.97, 2.79, 7.28], [-5.91, 5.57, 7.28], [-5.91, 6.97, 9.25], [1.97, 4.18, 9.25], [-0.0, 0.0, 9.25], [-0.0, 2.79, 9.25], [-0.0, 4.18, 11.22], [-0.0, 1.39, 11.22], [1.97, 2.79, 11.22], [-5.91, 5.57, 11.22], [-5.91, 6.97, 13.19], [1.97, 4.18, 13.19], [-0.0, 0.0, 13.19], [-0.0, 2.79, 13.19], [0.0, 4.18, 15.16], [-0.0, 1.39, 15.16], [1.97, 2.79, 15.16], [-5.91, 5.57, 15.16], [-5.91, 6.97, 17.13], [1.97, 4.18, 17.13], [0.0, 0.0, 17.13], [-0.0, 2.79, 17.13], [-3.94, 4.18, 7.28], [-0.0, 6.97, 7.28], [-1.97, 2.79, 7.28], [1.97, 5.57, 7.28], [-1.97, 1.39, 9.25], [-1.97, 4.18, 9.25], [-0.0, 5.57, 9.25], [-0.0, 8.36, 9.25], [-3.94, 4.18, 11.22], [-0.0, 6.97, 11.22], [-1.97, 2.79, 11.22], [1.97, 5.57, 11.22], [1.97, 6.97, 13.19], [-1.97, 4.18, 13.19], [-0.0, 5.57, 13.19], [-3.94, 2.79, 13.19], [-3.94, 4.18, 15.16], [-0.0, 6.97, 15.16], [-1.97, 2.79, 15.16], [1.97, 5.57, 15.16], [1.97, 6.97, 17.13], [-1.97, 4.18, 17.13], [-0.0, 5.57, 17.13], [-0.0, 8.36, 17.13], [-5.29, 7.64, 33.01], [2.58, 4.5, 33.04], [-1.37, 2.4, 32.92], [0.68, 4.83, 31.42], [0.55, 2.1, 31.38], [-3.35, 10.49, 31.45], [-5.28, 7.38, 29.93], [2.58, 5.23, 29.93], [-1.39, 2.12, 29.61], [-5.33, 9.09, 28.0], [-3.0, 9.92, 27.71], [0.24, 2.67, 27.62], [1.89, 5.36, 26.19], [-4.63, 7.22, 26.18], [-7.23, 6.3, 26.15], [2.31, 3.42, 24.73], [-2.33, 1.75, 24.64], [-0.0, 2.58, 24.35], [-3.95, 9.53, 22.75], [-0.02, 0.88, 22.42], [-0.1, 4.25, 22.35], [1.95, 6.7, 20.91], [1.92, 4.01, 20.96], [-5.97, 6.81, 20.9], [-4.02, 9.55, 19.49], [-0.02, 1.41, 19.3], [-0.03, 3.97, 19.14], [-1.35, 4.85, 33.01], [-1.36, 7.28, 33.04], [-5.31, 5.18, 32.92], [-3.26, 7.62, 31.42], [-3.39, 4.88, 31.38], [0.59, 7.7, 31.45], [-1.33, 4.59, 29.93], [-1.36, 8.02, 29.93], [-5.33, 4.91, 29.61], [-1.39, 6.3, 28.0], [0.94, 7.13, 27.71], [-3.7, 5.46, 27.62], [-2.05, 8.15, 26.19], [-0.69, 4.44, 26.18], [-3.29, 3.51, 26.15], [-1.63, 6.21, 24.73], [-6.27, 4.53, 24.64], [-3.94, 5.36, 24.35], [-0.02, 6.73, 22.76], [-4.01, 3.62, 22.44], [-3.98, 7.06, 22.35], [-1.98, 9.56, 20.91], [-2.01, 6.83, 20.92], [-2.08, 4.03, 20.91], [-0.05, 6.43, 19.41], [-3.99, 4.57, 19.28], [-4.0, 7.08, 19.14]], "relaxed_positions_A": [[-3.94, 9.75, 7.28], [-3.94, 6.97, 7.28], [-1.97, 8.36, 7.28], [-1.97, 5.57, 7.28], [-1.97, 6.97, 9.25], [-1.97, 9.75, 9.25], [-3.94, 5.57, 9.25], [-3.94, 8.36, 9.25], [-3.94, 9.75, 11.22], [-3.94, 6.97, 11.22], [-1.97, 8.36, 11.22], [-1.97, 5.57, 11.22], [-1.97, 6.97, 13.19], [-1.97, 9.76, 13.2], [-3.94, 5.57, 13.15], [-3.94, 8.37, 13.18], [-3.94, 9.78, 15.21], [-3.94, 6.95, 15.11], [-1.97, 8.36, 15.17], [-1.97, 5.57, 15.18], [-1.96, 7.02, 17.19], [-1.91, 9.68, 17.23], [-3.94, 5.58, 17.06], [-3.95, 8.29, 16.97], [0.0, 4.18, 7.28], [0.0, 1.39, 7.28], [1.97, 2.79, 7.28], [-5.91, 5.57, 7.28], [-5.91, 6.97, 9.25], [1.97, 4.18, 9.25], [0.0, 0.0, 9.25], [0.0, 2.79, 9.25], [0.0, 4.18, 11.22], [0.0, 1.39, 11.22], [1.97, 2.79, 11.22], [-5.91, 5.57, 11.22], [-5.92, 6.96, 13.2], [1.97, 4.18, 13.2], [-0.0, -0.0, 13.2], [0.0, 2.78, 13.19], [-0.0, 4.22, 15.13], [-0.0, 1.36, 15.21], [1.97, 2.78, 15.18], [-5.92, 5.57, 15.21], [-5.93, 7.0, 17.2], [1.95, 4.13, 17.2], [0.0, -0.03, 17.3], [-0.0, 2.86, 16.95], [-3.94, 4.18, 7.28], [0.0, 6.97, 7.28], [-1.97, 2.79, 7.28], [1.97, 5.57, 7.28], [-1.97, 1.39, 9.25], [-1.97, 4.18, 9.25], [0.0, 5.57, 9.25], [0.0, 8.36, 9.25], [-3.94, 4.18, 11.22], [0.0, 6.97, 11.22], [-1.97, 2.79, 11.22], [1.97, 5.57, 11.22], [1.97, 6.96, 13.2], [-1.97, 4.18, 13.19], [0.0, 5.57, 13.15], [-3.94, 2.78, 13.16], [-3.94, 4.2, 15.11], [0.0, 6.94, 15.12], [-1.96, 2.78, 15.17], [1.98, 5.57, 15.21], [1.96, 7.02, 17.22], [-2.0, 4.14, 17.21], [-0.0, 5.59, 17.12], [0.01, 8.35, 16.9], [-5.31, 7.68, 33.07], [2.56, 4.54, 33.1], [-1.38, 2.44, 32.97], [0.66, 4.87, 31.47], [0.53, 2.14, 31.43], [-3.37, 10.53, 31.51], [-5.29, 7.42, 29.99], [2.56, 5.27, 29.98], [-1.41, 2.16, 29.67], [-5.35, 9.13, 28.06], [-3.02, 9.96, 27.76], [0.22, 2.71, 27.68], [1.87, 5.4, 26.25], [-4.65, 7.26, 26.23], [-7.25, 6.34, 26.21], [2.29, 3.46, 24.78], [-2.35, 1.79, 24.7], [-0.02, 2.62, 24.4], [-3.96, 9.59, 22.8], [-0.03, 0.91, 22.48], [-0.09, 4.32, 22.46], [1.94, 6.77, 20.97], [1.89, 4.06, 21.05], [-5.91, 6.89, 20.98], [-4.06, 9.51, 19.56], [0.04, 1.53, 19.35], [-0.04, 3.98, 19.14], [-1.37, 4.89, 33.07], [-1.38, 7.32, 33.1], [-5.33, 5.22, 32.97], [-3.28, 7.66, 31.47], [-3.41, 4.93, 31.43], [0.57, 7.74, 31.51], [-1.35, 4.63, 29.99], [-1.38, 8.06, 29.98], [-5.35, 4.95, 29.67], [-1.41, 6.34, 28.06], [0.93, 7.17, 27.76], [-3.72, 5.5, 27.68], [-2.07, 8.19, 26.25], [-0.71, 4.48, 26.23], [-3.31, 3.55, 26.21], [-1.65, 6.25, 24.78], [-6.29, 4.57, 24.7], [-3.96, 5.41, 24.4], [-0.02, 6.8, 22.79], [-3.98, 3.69, 22.44], [-3.96, 7.12, 22.44], [-2.01, 9.61, 20.97], [-2.02, 6.83, 20.98], [-2.0, 4.08, 20.95], [-0.06, 6.46, 19.5], [-3.97, 4.58, 19.3], [-3.99, 7.1, 19.13]], "largest_force_eV_per_A": 0.028}, "run_times": ["structure search with the learned potential PET-MAD and D3 (126 atoms): 141 s on 16 vCPUs (AMD EPYC).", "r²SCAN+rVV10 relaxation of a slab in our DFT code, 3 runs (54 to 126 atoms): 196 to 4,089 s each on 16 vCPUs (AMD EPYC, Intel Xeon).", "r²SCAN+rVV10 single point of a slab in our DFT code (126 atoms): 380 s on 60 vCPUs (AMD EPYC).", "r²SCAN+rVV10 single point of a slab in our DFT code, 2 runs (54 to 72 atoms): 131 to 186 s each on 16 vCPUs (AMD EPYC, Intel Xeon)."]}